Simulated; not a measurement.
{"formula": "Cu2HgSiTe3Se", "space_group": "Cm", "property": "dielectric response", "method": {"name": "r²SCAN perturbation theory for the field, and r²SCAN+rVV10 finite displacements for the vibrations, at 0 K", "program": "dft", "known_error": "In our tests against measurements, in r²SCAN, electronic permittivities were typically 5% off (81 crystals)."}, "notes": ["The remaining notes are on the crystal's structure and ground state.", "r²SCAN+rVV10 puts Cu's and Ag's filled d levels too high, so such a compound's gap is typically 0.6 to 1.1 eV too narrow, and can close.", "With spin–orbit coupling a gap in r²SCAN+rVV10 is usually too narrow, so it needn't be nearer the real one than the gap without."], "caution": "Some of these results are doubtful; see the notes after them.", "values": {"static_permittivity": null, "electronic_permittivity": null, "ionic_permittivity": null, "refractive_index": null, "principal_refractive_indices": null, "birefringence": null, "reflectance_below_the_gap": null, "electronic_polarisability_Å3_per_formula_unit": null, "static_permittivity_tensor": null, "electronic_permittivity_tensor": null, "born_charges_e": null, "infrared_active_frequencies_cm-1": null, "permittivity_that_each_adds": null, "other_optical_frequencies_cm-1": null, "highest_polar_longitudinal_frequency_cm-1": null}, "structure": {"cell": {"a": 8.51, "b": 8.543, "c": 7.121, "beta": 126.05}, "sites": [["Cu", "4b", 0, 0.2365, 0], ["Hg", "2a", 0.5011, 0, 0.4891], ["Si", "2a", 0.0069, 0, 0.4757], ["Te", "2a", 0.6368, 0, 0.2091], ["Te", "4b", 0.1328, 0.2275, 0.7585], ["Se", "2a", 0.0989, 0, 0.2275]], "relaxed_in": "r²SCAN+rVV10", "starting_structure": "a calculated one from the Open Quantum Materials Database"}, "ground_state": {"method": "r²SCAN+rVV10", "program": "dft", "energy_above_hull_meV_per_atom": 23, "magnetic_order": "none"}, "notes_on_the_results": {"notes": ["The numbers that follow are only as calculated, and are too unsure to count as results. In r²SCAN+rVV10 the least direct gap is only 0.26 eV, under our limit of 0.3 eV, below which the response to a field may not be converged.", "Electronic permittivity ε∞, with the ions held: 14.29 along b, and from 12.36 to 12.91 in the plane of a and c, with a mean of 13.19. Well below the gap and above the vibrations, the mean gives a refractive index of 3.632, and the birefringence is 0.264. The least direct gap is only 0.26 eV in r²SCAN+rVV10, whose gaps are usually too narrow, so the electronic permittivity and the figures that grow with it may be too large. In our tests r²SCAN's ε∞ was 7% above measurement in GaAs, but 29% in Cu₂O, whose band edge has d states.", "Born charges in e, as means over directions: Cu +0.89 (principal values +0.74, +0.88 and +1.06), Hg +2.90 (principal values +2.26, +3.18 and +3.27), Si +2.30, Te1 −1.52 (principal values −2.50, −1.13 and −0.94), Te2 −1.59 (principal values −2.59, −1.45 and −0.73), Se −2.27 (principal values −3.47, −1.87 and −1.48).", "Static permittivity, with the ions free and the cell held: 18.0 along b, and from 14.7 to 18.5 in the plane of a and c, with a mean of 17.1. Of the 3.87 that the ions add to the mean permittivity, 0.89 comes from the vibration at 30 cm⁻¹ (kinetic energy 53% Hg, 29% Te and 16% Cu), 0.54 from that at 115 cm⁻¹ (38% Te, 25% Cu, 22% Hg and 16% Se) and 0.49 from that at 124 cm⁻¹ (46% Te, 32% Hg and 21% Cu). The polar vibrations' mean frequency, weighted by what each adds and taken over inverse squares, is 52 cm⁻¹.", "Optical vibrations at Γ, without the longitudinal shift, run from 30 to 376 cm⁻¹, and number 21. The lowest optical vibration's kinetic energy is 53% Hg, 29% Te and 16% Cu, and the highest one's 86% Si. With the field that a long polar wave brings, the highest frequency in any direction is 382 cm⁻¹.", "Spin–orbit coupling closes the gap in r²SCAN+rVV10, so these values, which leave it out, may be far off."]}, "run_times": {"this_property": ["r²SCAN+rVV10 finite-difference Γ-point phonons with their ground state (8 atoms, 200 k-points): 5.0 min on 16 vCPUs (AMD EPYC).", "r²SCAN DFPT permittivity and Born charges with their ground state (8 atoms, 200 k-points, further k-points of its own for the field's response): 10 s on one H100 GPU.", "Together these used 81 vCPU-minutes and 10 s of an H100."]}}